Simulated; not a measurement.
{"formula": "Y2Ru5Ga9", "space_group": "I4/mmm", "property": "orbital make-up of the electronic states", "method": {"name": "r²SCAN, with Löwdin's projections of the states", "program": "our DFT code", "known_error": "In our tests on 61 crystals, our DFT code and VASP agreed within 0.05 eV on a centre and 1 point on a share nine times in ten, but another choice of orbitals often changes a share by 10 to 60% of itself, and typically moves a centre by 0.1 eV, or by 0.3 for an early metal's d and 0.7 for a metal's p."}, "notes": ["Our DFT code projects the states on free atoms' orbitals, made orthogonal by Löwdin's method, and our own script averages over energy, so counts and shares are approximate.", "A shell's centre is the mean energy of the middle 80% of its filled states, over all its element's atoms, and its marks are the means around their 10% and 90% points. Its count includes its share of the bonds, so a formally empty shell has one too.", "Energies are from the Fermi level, and states are counted down to −12 eV, or −17 for Y 4d, Ga 4s and Ga 4p. A shell may have gaps between its marks, so its centre is a mean and needn't be a level. Weight in a distant band can pull a mark far out, and the centre too.", "Densities of states are of both spins, and are converged to about 5%, except beside narrow peaks and in dips. Those at the Fermi level are averaged over about 0.1 eV, so beside a steep edge they take in its tail.", "The rest of the states lies in shells that aren't named, such as most elements' outer s, or in no orbital, as between the atoms. Most metals' empty p shells aren't projected on, so their neighbours' counts and shares take in part of that weight.", "The d shell of Y is wide enough to take in part of the neighbours' states, so its weight in the filled states and at the Fermi level can be too high."], "values": {"filled_shells": {"Y 4d": {"electrons_per_atom": 2.3, "centre_eV": -3.08, "lower_mark_eV": -7.4, "upper_mark_eV": -0.8}, "Ru 4d": {"electrons_per_atom": 7.4, "centre_eV": -2.56, "lower_mark_eV": -5.0, "upper_mark_eV": -1.1}, "Ga 4s": {"electrons_per_atom": 1.0, "centre_eV": -7.46, "lower_mark_eV": -10.1, "upper_mark_eV": -3.8}, "Ga 4p": {"electrons_per_atom": 2.1, "centre_eV": -3.96, "lower_mark_eV": -8.3, "upper_mark_eV": -1.3}}, "states_at_the_fermi_level_per_eV_per_atom": 0.18, "mean_states_per_eV_per_atom_in_ranges_from_the_fermi_level": {"−1.5 to 0 eV": 0.46, "−0.3 to 0 eV": 0.13, "0 to 0.3 eV": 0.47, "0 to 1.5 eV": 0.46}, "shares_at_the_fermi_level_percent": {"Ru 4d": 60, "Ga 4p": 23, "Y 4d": 11, "Ga 4s": 2, "the rest": 4}, "states_at_the_fermi_level_per_eV_per_atom_of_its_element": {"Y 4d": 0.16, "Ru 4d": 0.35, "Ga 4s": 0.007, "Ga 4p": 0.074}}, "structure": {"cell": {"a": 6.128, "c": 13.409}, "sites": [["Y", "4c", 0, 0.5, 0], ["Ru", "2a", 0, 0, 0], ["Ru", "4d", 0, 0.5, 0.25], ["Ru", "4e", 0, 0, 0.3203], ["Ga", "2b", 0, 0, 0.5], ["Ga", "16m", 0.209, 0.209, 0.1493]], "relaxed_in": "r²SCAN", "starting_structure": "a calculated one, made by putting other elements into a structure from the Materials Project or the Crystallography Open Database and relaxing it with the learned potential PET-OMat"}, "ground_state": {"method": "r²SCAN", "program": "our DFT code", "energy_above_hull_meV_per_atom": 0, "magnetic_order": "none"}, "notes_on_the_results": {"notes": ["Within 1.5 eV of the Fermi level the density of states, per eV and atom and averaged over about 0.1 eV, is highest (0.89) at the lower end of that range. Within 1.5 eV of the Fermi level it is lowest (0.12) at −0.25 eV."]}, "run_times": {"this_property": ["Our DFT code, r²SCAN single point with density of states (16 atoms, 7×7×7 k-mesh, 12×12×12 k-mesh for the density of states): 41 s on 16 vCPUs (AMD EPYC)."]}}